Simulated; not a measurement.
{"formula": "CaIr3Si2", "space_group": "Imma", "property": "relaxed structure and formation energy", "method": {"name": "r²SCAN", "program": "our DFT code", "known_error": "On alloys and other crystals with few anions or none in our tests, it missed measured formation enthalpies by 0.05 eV per atom and volumes by 1.5% on average. Its competing phases and elements may have used one too. Put on one zero, their energies agreed within 0.13 meV per atom in nine of ten, but about one magnetic run in fifty ended in another state."}, "notes": ["A learned potential took the relaxation's first steps, and DFT finished it. No distortion of lower symmetry was looked for, except any that an order of spins or orbitals brings, so the crystal may be unstable against one.", "The values with spin–orbit coupling rest on a further run, with no atom moved. All the others leave it out. In our tests on six compounds, our DFT code and VASP differed by 0.01 eV per atom on average in the coupling's effect on the formation energy.", "The hull is built from a list of measured and predicted phases of these elements, in the same method. Most of those were relaxed by a learned potential and then loosely by DFT, which in a few left the potential's cell as it was.", "In our tests the cohesive energies of 22 transition metals missed by 0.4 eV per atom on average, and a compound carries its elements' errors in proportion.", "The states at the Fermi level are averaged over about 0.1 eV.", "A label such as Ir1 counts that element's sites, in the structure's order.", "The formation energy is relative to fcc Ca, fcc Ir and diamond Si."], "values": {"formation_energy_eV_per_atom": -0.881, "energy_above_hull_meV_per_atom": 27, "cohesive_energy_eV_per_atom": 6.35, "band_gap_eV": 0.0, "states_at_fermi_level_per_eV_per_atom": 0.3, "unenhanced_sommerfeld_coefficient_mJ_per_K2_per_mol_of_atoms": 0.71, "density_g_per_cm3": 11.59, "volume_Å3_per_atom": 16.07, "magnetic_order": "none", "formation_energy_with_spin_orbit_eV_per_atom": -0.857, "band_gap_with_spin_orbit_eV": 0.0, "states_at_fermi_level_with_spin_orbit_per_eV_per_atom": 0.33, "dimensions_of_bonding": 3, "is_polar": false, "nearest_neighbours_Å": {"Ir–Si": 2.41, "Ca–Ir": 3.13}, "neighbours": {"Ca": "12 Ir at 3.13 to 3.51 Å, 6 Si (2 at 3.14, 2 at 3.23 and 2 at 3.38 Å) and 2 Ca at 3.55 Å", "Ir1": "4 Si at 2.45 Å, 4 Ir at 2.82 Å and 4 Ca (2 at 3.18 and 2 at 3.44 Å)", "Ir2": "4 Si at 2.41 Å, 5 Ir (2 at 2.82, 2 at 2.84 and 1 at 3.07 Å) and 4 Ca (2 at 3.13 and 2 at 3.51 Å)", "Si": "6 Ir (4 at 2.41 and 2 at 2.45 Å), 2 Si at 2.68 and 3.34 Å and 3 Ca (1 at 3.14, 1 at 3.23 and 1 at 3.38 Å)"}, "lowest_mixture_of_other_formulas": [{"formula": "Ca5Ir19Si12", "space_group": "P-62m", "share_of_atoms": 0.667, "formation_energy_eV_per_atom": -0.89, "structure_is_by_analogy": true}, {"formula": "CaIr2Si2", "space_group": "I4/mmm", "share_of_atoms": 0.278, "formation_energy_eV_per_atom": -1.022, "structure_is_by_analogy": true}, {"formula": "CaIr2", "space_group": "P6_3/mmc", "share_of_atoms": 0.056, "formation_energy_eV_per_atom": -0.545, "structure_is_by_analogy": true}], "energy_above_that_mixture_meV_per_atom": 27}, "structure": {"cell": {"a": 7.082, "b": 9.726, "c": 5.598}, "sites": [["Ca", "4e", 0, 0.25, 0.7225], ["Ir", "4c", 0.25, 0.25, 0.25], ["Ir", "8f", 0.2833, 0, 0], ["Si", "8h", 0, 0.0784, 0.1973]], "relaxed_in": "r²SCAN", "before_relaxation": {"source": "a calculated one, made by putting other elements into a structure from the Materials Project or the Crystallography Open Database and relaxing it with the learned potential PET-OMat", "space_group": "Imma", "cell": {"a": 7.122, "b": 9.824, "c": 5.636}, "sites": [["Ca", "4e", 0, 0.25, 0.7256], ["Ir", "4c", 0.25, 0.25, 0.25], ["Ir", "8f", 0.2824, 0, 0], ["Si", "8h", 0, 0.0788, 0.2006]]}}, "notes_on_the_results": {"notes": ["Another structure of this formula, one from Alexandria in space group P6/mmm, lies 35 meV per atom above the crystal.", "No lower state came from starting with parallel spins."]}, "run_times": {"relaxation_and_ground_state": ["The learned potential PET-MAD, first guess at the structure, which DFT may not use (12 atoms): 12 s on 4 vCPUs (AMD EPYC).", "Our DFT code, r²SCAN single point, 5 runs (12 atoms): from 7 s (48 k-points, spin-polarised) to 22 s (576 k-points) on 4 vCPUs, summing to 57 s.", "Our DFT code, r²SCAN relaxation, 2 runs (12 atoms): 18 s (192 k-points, 6 steps) and 53 s (576 k-points, 4 steps) on 4 vCPUs (Intel Xeon).", "Our DFT code, r²SCAN single point with band energies (12 atoms, 240 k-points, bands at 188 k-points): 47 s on 4 vCPUs (Intel Xeon 6975P-C).", "Our DFT code, r²SCAN single point with density of states (12 atoms, 128 k-points, 1,024-point k-mesh for the density of states): 18 s on 4 vCPUs (AMD EPYC 9R45).", "Our DFT code, r²SCAN+SOC single point with density of states (12 atoms, 128 k-points, 1,024-point k-mesh for the density of states): 24 s on 16 vCPUs (AMD EPYC).", "Together these used 20 vCPU-minutes."]}}